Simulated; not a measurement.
{"formula": "Hf6InBi", "space_group": "Pm-3", "property": "magnetic moments under pressure", "method": {"name": "r²SCAN, from cells of slightly less and more volume with the shape and atoms relaxed, at 0 K", "program": "dft", "known_error": "In our tests of r²SCAN on three strongly magnetic metals, the net moment's fall with pressure was within 12% of the measured one in two of them, but three times too small in YFe₂, and in 29 crystals whose d ln m/d ln V was 1 or more, another meta-GGA found no magnetic order in half, and typically differed by a factor of two in the rest."}, "notes": ["The values leave out spin–orbit coupling."], "caution": "The crystal's structure or ground state is in some doubt; see the notes after the results.", "values": {"log_moment_slope_with_log_volume": 1.68, "hydrostatic_bulk_modulus_GPa": 111}, "structure": {"cell": {"a": 5.604}, "sites": [["Hf", "6f", 0.2472, 0, 0.5], ["In", "1a", 0, 0, 0], ["Bi", "1b", 0.5, 0.5, 0.5]], "relaxed_in": "r²SCAN", "starting_structure": "a calculated one from the Alexandria database"}, "ground_state": {"method": "r²SCAN", "program": "dft", "energy_above_hull_meV_per_atom": 68, "magnetic_order": "ferromagnetic", "kind_of_order_is_decided_in_this_method": false}, "notes_on_the_results": {"notes": ["With 2% less and more volume (steps of 0.02 in ln V), and the shape and atoms relaxed, in the same magnetic order, the pressure changes by +2.31 and −2.13 GPa, which is a bulk modulus of 111 GPa.", "The integral of the spin density's size, which is 0.12 μB per atom, changes by −3.11% when squeezed and by +3.59% when stretched, so d ln m/d ln V is 1.68. The net moment changes by −0.027 and +0.031 μB per formula unit.", "The remaining notes are on the crystal's structure and ground state.", "DFT often gives a metal weak moments that the real one lacks, so this one's may not be real."]}, "run_times": {"this_property": ["r²SCAN relaxation in a fixed cell, 3 runs (8 atoms, 500 k-points, spin-polarised): from 22 s (1 step) to 29 s (3 steps) on 16 vCPUs (Intel Xeon), summing to 77 s."]}}